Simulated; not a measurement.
{"formula": "ZrRh", "space_group": "Cmcm", "property": "plasma frequency and Fermi velocity", "method": {"name": "r²SCAN", "program": "The DFT code and BoltzTraP2 26.3.1", "known_error": "In our tests on 28 metals, its plasma frequencies missed the measured ones by 13% in the median and were mostly too high, most of all in the magnets Fe and FeSn, at 1.7 and 2.6 times the measured."}, "notes": ["BoltzTraP2 interpolated the bands from 1197 irreducible k-points. The sums over the Fermi surface are at 300 K, without spin–orbit coupling. The plasma frequency is Drude's, unscreened. All electrons are taken to have one mean free path λ, which isn't calculated. Correlations that make electrons heavier are left out.", "The remaining notes are on the crystal's structure and ground state.", "A crystal with this formula and space group has been made, but this one began from another, predicted structure, and needn't have the same arrangement of atoms."], "caution": "The crystal's structure or ground state is in some doubt; see the notes after the results.", "values": {"plasma_frequency_eV": 4.42, "rms_fermi_velocity_1e5_m_per_s": 4.39, "resistivity_times_mean_free_path_1e-16_ohm_m2": 11.7, "lowest_plasma_frequency_eV": 3.41, "highest_plasma_frequency_eV": 5.1, "resistivity_times_mean_free_path_along_best_axis_1e-16_ohm_m2": 8.99, "resistivity_times_mean_free_path_along_worst_axis_1e-16_ohm_m2": 18.4}, "structure": {"cell": {"a": 3.216, "b": 10.057, "c": 4.454}, "sites": [["Zr", "4c", 0, 0.1404, 0.25], ["Rh", "4c", 0, 0.4067, 0.25]], "relaxed_in": "r²SCAN", "starting_structure": "a guess, made by putting other elements into a known structure and scaling its cell"}, "ground_state": {"method": "r²SCAN", "program": "dft", "energy_above_hull_meV_per_atom": 20, "magnetic_order": "none"}, "notes_on_the_results": {"notes": ["The plasma frequency is 5.10 eV along c, 4.57 along a and 3.41 along b, with a root mean square of 4.42. On their own k-mesh, these sums have 0.70 states per eV and atom at the Fermi level.", "The resistivity times λ is 8.99 × 10⁻¹⁶ Ω m² along c, 11.1 along a and 18.4 along b, with a harmonic mean of 11.7.", "The remaining notes are on the crystal's structure and ground state.", "The crystal's relaxation moved far from the starting structure.", "The crystal lies 20 meV per atom above another structure of this formula, one from the Materials Project in space group Pnma."]}, "run_times": {"this_property": ["r²SCAN single point with band energies, 4 runs (4 atoms, 576 k-points): from 16 s (bands at 192 k-points) to 21 s (bands at 478 k-points) on 4 vCPUs (Intel Xeon), summing to 74 s.", "r²SCAN single point with band energies (4 atoms, 576 k-points, bands at 1,197 k-points): 10 s on 16 vCPUs (Intel Xeon).", "BoltzTraP2, band interpolation and Boltzmann transport, 3 runs (4 atoms, 5 bands): from 6 s (192 irreducible k-points) to 10 s (1,197 irreducible k-points) on 4 vCPUs (AMD EPYC), summing to 22 s.", "Together these used 9.1 vCPU-minutes."]}}